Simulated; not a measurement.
{"formula": "Ag2Zr(SeO3)2F2", "space_group": "Cmce", "property": "relaxed structure and formation energy", "method": {"name": "r²SCAN", "program": "dft", "known_error": "On oxides and halides in our tests, it missed measured formation enthalpies by 0.07 eV per atom and volumes by 1% on average. Its competing phases and elements may have used any of our builds. Put on one zero, their energies agreed within 0.13 meV per atom in nine of ten, but about one magnetic run in fifty ended in another state."}, "notes": ["A learned potential took the relaxation's first steps, and DFT finished it. No distortion of lower symmetry was looked for, except any that an order of spins or orbitals brings, so the crystal may be unstable against one.", "The hull is built from a list of measured and predicted phases of these elements, in the same method. Most of those were relaxed by a learned potential and then loosely by DFT, which in a few left the potential's cell as it was.", "In our tests the cohesive energies of 22 transition metals missed by 0.4 eV per atom on average, and a compound carries its elements' errors in proportion.", "A label such as Ag1 counts that element's sites, in the structure's order.", "Our list of phases has no other structure of this formula, so none was compared.", "r²SCAN puts Cu's and Ag's filled d levels too high, so such a compound's gap is typically 0.8 to 1.5 eV too narrow, and can close."], "structure": {"cell": {"a": 7.404, "b": 31.432, "c": 6.29}, "sites": [["Ag", "8d", 0.2204, 0, 0], ["Ag", "8e", 0.25, 0.2328, 0.25], ["Zr", "8e", 0.25, 0.1193, 0.25], ["Se", "8f", 0, 0.0756, 0.6623], ["Se", "8f", 0, 0.182, 0.8721], ["O", "8f", 0, 0.0243, 0.7364], ["O", "8f", 0, 0.2353, 0.9161], ["O", "16g", 0.183, 0.0741, 0.491], ["O", "16g", 0.1823, 0.1685, 0.0259], ["F", "8f", 0, 0.0933, 0.1215], ["F", "8f", 0, 0.1453, 0.3869]], "relaxed_in": "r²SCAN", "before_relaxation": {"source": "a measured one from the Crystallography Open Database", "space_group": "Cmce", "cell": {"a": 7.364, "b": 31.451, "c": 6.272}, "sites": [["Ag", "8d", 0.2205, 0, 0], ["Ag", "8e", 0.25, 0.2321, 0.25], ["Zr", "8e", 0.25, 0.1193, 0.25], ["Se", "8f", 0, 0.0752, 0.6623], ["Se", "8f", 0, 0.1807, 0.8698], ["O", "8f", 0, 0.0243, 0.7324], ["O", "8f", 0, 0.2335, 0.909], ["O", "16g", 0.1817, 0.0746, 0.4917], ["O", "16g", 0.1824, 0.1677, 0.0231], ["F", "8f", 0, 0.093, 0.1221], ["F", "8f", 0, 0.1455, 0.3852]]}}, "values": {"formation_energy_eV_per_atom": -1.67, "energy_above_hull_meV_per_atom": 0, "cohesive_energy_eV_per_atom": 4.38, "band_gap_eV": 2.54, "gap_is_direct": true, "least_direct_gap_eV": 2.54, "density_g_per_cm3": 5.43, "volume_Å3_per_atom": 14.08, "magnetic_order": "none", "dimensions_of_bonding": 3, "is_polar": false, "nearest_neighbours_Å": {"Se–O": 1.68, "Zr–O": 2.14, "Zr–F": 2.18, "Ag–O": 2.35}, "neighbours": {"Ag1": "6 O (2 at 2.44, 2 at 2.45 and 2 at 2.66 Å) and 3 Ag (2 at 3.18 and 1 at 3.26 Å)", "Ag2": "6 O (2 at 2.35, 2 at 2.51 and 2 at 2.80 Å)", "Zr": "4 O (2 at 2.14 and 2 at 2.15 Å) and 4 F (2 at 2.18 and 2 at 2.20 Å) [distorted ZrO₄F₄ triangular dodecahedron]", "Se1 and Se2": "3 O at 1.68 to 1.73 Å [SeO₃ trigonal pyramid]", "O1": "1 Se at 1.68 Å and 4 Ag (2 at 2.45 and 2 at 2.66 Å)", "O2": "1 Se at 1.70 Å and 4 Ag (2 at 2.35 and 2 at 2.80 Å)", "O3 and O4": "1 Se at 1.71 to 1.73 Å, 1 Zr at 2.14 to 2.15 Å (Se–O–Zr 127 to 137°) and 1 Ag at 2.44 to 2.51 Å", "F1 and F2": "2 Zr at 2.18 to 2.20 Å (115 to 116° apart)"}, "shortest_distances_of_other_pairs_Å": {"Ag–Zr": 3.57, "Zr–Zr": 3.7}, "lowest_mixture_of_other_formulas": [{"formula": "Ag2SeO3", "space_group": "P2_1/c", "share_of_atoms": 0.462, "formation_energy_eV_per_atom": -0.561, "structure_is_from": "the Materials Project"}, {"formula": "Zr(SeO3)2", "space_group": "P2_1/c", "share_of_atoms": 0.346, "formation_energy_eV_per_atom": -1.786, "structure_is_by_analogy": true}, {"formula": "ZrF4", "space_group": "P2_1/c", "share_of_atoms": 0.192, "formation_energy_eV_per_atom": -4.045, "structure_is_from": "the Materials Project"}], "energy_above_that_mixture_meV_per_atom": -15}, "measured": ["Measured at an unlisted temperature: a = 7.364 Å, b = 31.451 Å and c = 6.272 Å (Qian et al., RSC Advances, 2016; COD 7226303). The relaxed volume is 0.8% larger. In the measured cell, the relaxed fractional coordinates put every atom within 0.08 Å of its measured place.", "Measured: band gap 3.12 eV (powder, 295 K, diffuse reflectance).", "Measured: volume 13.97 Å³/atom (293 K, diffraction)."], "notes_on_the_results": {"notes": ["Through its 6 O, Ag1 shares edges with 4 Ag and 2 Se, and corners with 4 Ag (Ag–O–Ag 144°), 2 Zr and 2 Se. Through its 6 O, Ag2 shares edges with 4 Ag, 1 Zr and 2 Se, and corners with 4 Ag (Ag–O–Ag 150°) and 2 Se. Through its 4 O and 4 F, Zr shares edges with 1 Ag and 2 Zr, and corners with 2 Ag and 4 Se. Through its 3 O, each Se shares edges with 2 Ag, and corners with 2 Ag and 2 Zr.", "The formation energy is relative to fcc Ag, ω-Zr (lower in r²SCAN than its usual form), trigonal Se, O₂ molecules and F₂ molecules.", "The relaxed crystal is itself among the listed phases, and the Materials Project or the COD lists a sample in its space group.", "No moments survive from a start with parallel spins.", "The band gap is direct, at Γ."]}, "run_times": {"relaxation_and_ground_state": ["The learned potential PET-MAD, first guess at the structure, which DFT may not use (52 atoms): 15 s on 4 vCPUs (AMD EPYC).", "r²SCAN single point, 2 runs (52 atoms): 19 s (12 k-points, spin-polarised) and 19 s (60 k-points) on 16 vCPUs (AMD EPYC).", "r²SCAN relaxation (52 atoms, 12 k-points, 7 steps): 19 s on 16 vCPUs (AMD EPYC).", "r²SCAN single point with band energies, 2 runs (52 atoms, 12 k-points): 11 s (bands at 5 k-points) and 32 s (bands at 38 k-points) on 16 vCPUs (AMD EPYC).", "Together these used 28 vCPU-minutes."]}}